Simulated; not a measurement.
{"formula": "CsRbVS3", "space_group": "C2/m", "property": "band gap", "method": {"name": "HSE06, without phonons or spin–orbit coupling, but for the values that name the coupling", "program": "dft", "known_error": "We have no test on such crystals, and in our tests on other compounds of early transition metals HSE06 was usually wider than the measured gap, mostly an edge of absorption, by 0.4 to 1.0 eV."}, "notes": ["HSE06's band edges were sought on its k-mesh, at points where the ground state's bands lie at or near their edges, and where its own levels pointed to a narrower gap. So a place that symmetry doesn't fix is usually taken from those bands, and is only rough.", "Coordinates of k are in the reciprocal axes of the conventional cell."], "structure": {"cell": {"a": 13.49, "b": 7.053, "c": 9.813, "beta": 127.01}, "sites": [["Cs", "4i", 0.2077, 0, 0.8191], ["Rb", "4i", 0.4192, 0, 0.6483], ["V", "4i", 0.108, 0, 0.1674], ["S", "4g", 0, 0.2478, 0], ["S", "4i", 0.1107, 0, 0.3877], ["S", "4i", 0.2926, 0, 0.236]], "relaxed_in": "r²SCAN+rVV10", "starting_structure": "a calculated one from the Open Quantum Materials Database"}, "values": {"band_gap_eV": 2.02, "gap_type": "indirect", "valence_top_at": "zone-boundary point k = (0.5, 0.5, −0.5)", "conduction_bottom_at": "Γ", "least_direct_gap_eV": 2.15, "least_direct_gap_at": "near k = (0.01, 0.44, −0.03)", "band_gap_with_spin_orbit_eV": 2.02}, "ground_state": {"method": "r²SCAN+rVV10", "program": "dft", "energy_above_hull_meV_per_atom": 0, "band_gap_eV": 0.88, "magnetic_order": "none"}, "notes_on_the_results": {"notes": ["Spin–orbit coupling doesn't change the gap in r²SCAN on this structure, and so is taken not to change HSE06's.", "The remaining notes are on the crystal's structure and ground state.", "The crystal's relaxation began in space group P-1 with 12 atoms in the primitive cell, and ended within 0.03 Å of the higher symmetry of space group C2/m."]}, "run_times": {"this_property": ["HSE06 single point with band energies (12 atoms, 48 k-points, bands at 5 k-points): 27 s on 32 vCPUs (Intel Xeon).", "r²SCAN single point (12 atoms, 36 k-points): 14 s on 4 vCPUs (Intel Xeon).", "r²SCAN single point (12 atoms, 120 k-points): 11 s on 16 vCPUs (Intel Xeon).", "r²SCAN single point with band energies, 3 runs (12 atoms, 80 k-points): from 14 s (bands at 202 k-points) to 17 s (bands at 15 k-points) on 16 vCPUs, summing to 47 s.", "r²SCAN+SOC single point with band energies (12 atoms, 48 k-points, with a search for the band edges over many further k-points): 23 s on 16 vCPUs (Intel Xeon).", "Together these used 37 vCPU-minutes.", "Of these, the runs added for a study of the band edges with spin–orbit coupling (methods run: r²SCAN, r²SCAN+SOC) used 23 vCPU-minutes.", "A calculation may also rest on runs that weren't added for it."]}}